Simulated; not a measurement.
{"material": "amorphous As₃₀Ge₂₄Te₄₆", "nominal_atomic_percent": {"As": 30.0, "Ge": 24.0, "Te": 46.0}, "how_its_cells_were_made": "A learned potential (a NEP) cooled 6 melts of about 100 atoms (starting temperature 1200 K) at 0.7 K/ps, under 0.3 GPa, and another, PET-MAD, annealed them. VASP, in r²SCAN+rVV10 without spin, then relaxed each glass's atoms and volume at 0 K. The melts were cooled under a load, which was chosen to bring six trial glasses near their measured densities. So fast a quench leaves more disorder than a real glass has, and the composition may really crystallise or unmix.", "cell": "Number 3 of 6. One cell's values scatter about the glass's.", "atoms_in_the_cell": {"As": 30, "Ge": 24, "Te": 46}, "structure": {"method": "A learned potential's quench, last relaxed in r²SCAN+rVV10 by our DFT code.", "cubic_cell_side_angstrom": 14.633, "positions_angstrom": {"As": [[7.65, 5.87, 4.95], [0.3, 7.49, 1.18], [0.08, 11.16, 10.01], [8.15, 11.58, 6.15], [10.75, 10.34, 8.89], [3.53, 11.62, 7.96], [8.71, 10.16, 13.11], [10.06, 7.22, 11.19], [8.06, 8.62, 11.29], [12.44, 8.5, 13.3], [6.05, 3.84, 10.06], [9.22, 11.9, 3.95], [10.6, 12.84, 0.9], [11.89, 8.48, 10.07], [13.54, 6.36, 14.03], [7.29, 3.64, 2.58], [6.15, 6.09, 8.94], [14.08, 0.65, 9.63], [9.51, 6.05, 9.02], [8.36, 9.74, 9.11], [10.51, 1.69, 9.66], [1.2, 0.58, 7.85], [7.24, 0.01, 3.65], [7.59, 12.04, 9.51], [0.51, 5.82, 3.02], [2.66, 7.41, 0.34], [8.43, 7.97, 5.97], [3.66, 1.77, 2.78], [2.41, 2.61, 8.68], [9.54, 8.17, 3.75]], "Ge": [[1.83, 11.98, 6.23], [10.67, 13.68, 4.94], [11.09, 6.21, 4.07], [1.72, 8.19, 12.85], [2.73, 13.68, 9.14], [0.47, 10.52, 1.42], [12.37, 11.34, 2.0], [11.3, 0.42, 1.79], [2.82, 12.73, 3.03], [5.87, 2.15, 3.91], [5.67, 14.12, 11.76], [2.04, 10.01, 9.09], [12.86, 1.52, 13.21], [13.56, 4.02, 2.38], [3.78, 6.27, 9.64], [5.57, 5.2, 1.71], [7.56, 8.97, 1.6], [4.88, 0.58, 1.02], [13.65, 4.51, 9.59], [13.8, 0.58, 2.49], [8.8, 12.14, 11.65], [5.84, 5.33, 6.58], [2.27, 6.29, 7.64], [9.93, 3.96, 10.24]], "Te": [[13.15, 13.22, 4.35], [0.9, 2.47, 10.88], [6.45, 9.67, 5.47], [7.23, 1.75, 0.72], [14.55, 10.18, 13.29], [6.29, 10.18, 14.13], [13.53, 7.01, 4.7], [0.68, 8.34, 7.59], [11.45, 8.84, 1.0], [1.41, 13.03, 11.3], [8.72, 1.03, 7.86], [3.25, 4.0, 1.5], [3.91, 6.84, 5.71], [6.09, 5.9, 13.93], [11.32, 11.94, 10.95], [9.89, 4.64, 5.87], [2.29, 14.3, 5.07], [13.5, 2.49, 4.45], [5.59, 7.53, 2.9], [11.15, 4.88, 1.82], [5.45, 2.73, 6.44], [10.56, 1.96, 14.4], [5.32, 12.87, 2.16], [14.1, 12.04, 7.57], [8.15, 14.55, 12.52], [2.31, 10.4, 4.16], [4.83, 0.56, 9.5], [7.92, 4.02, 11.9], [1.01, 4.12, 6.96], [1.2, 13.16, 1.06], [3.89, 4.49, 11.54], [8.55, 6.9, 0.15], [10.49, 13.57, 7.56], [3.56, 8.68, 10.91], [12.56, 2.36, 8.13], [5.47, 11.6, 11.01], [6.54, 13.65, 6.02], [11.16, 10.18, 4.42], [3.81, 0.53, 13.29], [14.61, 2.78, 0.31], [11.91, 6.61, 8.14], [0.49, 6.14, 11.94], [9.82, 1.3, 3.98], [3.16, 9.94, 0.8], [12.0, 4.27, 11.78], [12.64, 13.28, 13.94]]}}, "density": {"method": "The volume that VASP's r²SCAN+rVV10 gave after the learned potential's quench.", "known_error": "It was about 4% under the measured density in 32 chalcogenide glasses and films.", "g_per_cm3": 5.23}, "thermal_conductivity": {"method": "Calculated by the harmonic theory of Allen and Feldman, in r²SCAN+rVV10 without spin, by our plane-wave PAW DFT code. That relaxed the cell's atoms again at its volume, to 0.003 eV/Å, and found its force constants by perturbation theory, at 300 eV and Γ. They were interpolated to 4×4×4 wavevectors. The long-ranged forces of the Born charges are left out in this cell, where the filled and empty levels at that k-point, which may be a defect's, lie within 0.5 eV, and the levels there are smeared by 0.05 eV. A mode's diffusivity sums its couplings to the others by the heat flux, and we gave that sum's delta function a Gaussian's standard deviation of 0.34 meV, which is four spacings of the lower half of the modes. The modes have Bose–Einstein statistics, and the structure is frozen at every temperature. Anharmonicity, the long free paths of sound waves, any electrons' heat and a film's interfaces are left out.", "known_error": "It usually reads low, and it failed its check on changes. For about 35 chalcogenide glasses and films at room temperature, it gave a median of about 0.75 of the measured value, and 0.6 to 1.15 for eight in ten. Most bulk selenides read about 0.7, as did Ge₂Sb₂Te₅, the best-measured film, while one laboratory's films and two Te-rich glasses mostly read high. It followed the changes among bulk Ge–Ga–Se glasses, but among like tellurides it did worse than assuming none. Other temperatures are unchecked, and many such glasses soften or crystallise below 600 K.", "at_300_k_w_per_m_k": 0.139, "along_x_y_and_z_at_300_k_w_per_m_k": [0.122, 0.166, 0.127], "by_temperature_w_per_m_k": {"100 K": 0.129, "150 K": 0.135, "200 K": 0.137, "250 K": 0.138, "300 K": 0.139, "400 K": 0.139, "500 K": 0.139, "600 K": 0.14}}, "run_times": ["r²SCAN+rVV10 relaxation, perturbation theory and Allen–Feldman sums in our DFT code (100 atoms): 1,669 s on 16 vCPUs (AMD EPYC)."]}